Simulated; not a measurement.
{"reaction": "SbH2(SiH3) → SbH2 + SiH3", "what": "Loss of SiH3 from dihydrido(silyl)antimony as a radical, in the gas", "ligands": {"SiH3": "silyl"}, "about": "Each species is calculated as one uncharged molecule in vacuum, in its lowest form found, whatever its form in a real solid, liquid or vapour. Molecules are chosen to fill series, and some have never been made.", "series": ["Loss of SiH3 from MH2(SiH3) as a radical, in the gas", "Loss of X from SbH2X as a radical, in the gas", "Loss of SiH3 from Sb(SiH3)Z2 as a radical, in the gas"], "method": {"program": "The DFT code, in Gaussian basis sets, with all electrons and scalar relativity (X2C).", "structures": "Shapes, conformers and spins were searched with the learned potential OrbMol-v2. The lowest few of each spin were then relaxed in PBE0-D3(BJ), which also gave the harmonic vibrations. That used x2c-TZVPPall on C and H, and the energies' basis on other atoms.", "energies": "Single points on those structures, each with a search for lower electronic states, in x2c-TZVPPall (quadruple zeta from K on) with added diffuse functions, and with no counterpoise correction. Open shells are unrestricted, and so is a singlet where that lowers it. Each species has the spin that is lowest in ωB97M-V, which is the main method. ωB97M(2) is a double hybrid.", "CCSD(T)": "On restricted Hartree–Fock orbitals, in x2c-TZVPPall, plus MP2's change on going to x2c-QZVPPall with added diffuse functions. Hf to Hg instead have cc-pwCVTZ-PP and cc-pwCVQZ-PP, with core potentials. The valence is correlated, with any shells just under it, and the rest is frozen. It isn't extrapolated to a complete basis.", "thermal_terms": "An ideal gas at 1 bar, of rigid rotors with PBE0-D3(BJ)'s unscaled harmonic vibrations. The entropy of modes under about 100 cm⁻¹ is damped by Grimme's formula. Only one conformer counts, so entropies and free energies of floppy molecules are rough. All the methods share these terms, and the spin–orbit shift.", "charges_and_bond_orders": "Intrinsic charges and spin populations come from the DFT code's own form of intrinsic atomic orbitals, and bond orders are Wiberg–Mayer indices in similar orbitals.", "spin_orbit_coupling": "Its shift is that of self-consistent two-component PBE0, in a triple-zeta basis with spin–orbit core potentials on heavy atoms. A light degenerate radical has its first-order lowering instead, and a free F, Cl or Br atom has its hydride's shift plus that lowering (an atom's from the DFT code's built-in PBE atom)."}, "check_against_measurements": "On 36 measured main-group bond enthalpies (nearly all to H, halogens or alkyls, and none of them to Ga or In), ωB97M-V is off by a mean of 10 kJ/mol (3.1%), and passes the marks that were set beforehand. Its changes between like molecules are 18% off, and 40 of the 40 clear ones have the right sign. The other methods' mean errors are PBE0-D3(BJ) 4.7% on 39, r²SCAN-D4 5.4% on 39, ωB97M(2) 3.3%, CCSD(T) 3.3% on 38. Cases that the two ωB97M functionals were probably fitted to don't count for those.", "check_of_the_search": "Of 139 random reactions that were searched again, with 2.5 times the effort and other random starts, 0 of 263 species and 2 of 32 saddles came out over 4 kJ/mol lower. The largest fall in a barrier was 41 kJ/mol (13%). The reaction enthalpies moved by a mean of 0.1 kJ/mol (0.04%). That leaves out 1 whose repeat hadn't ended.", "products_less_reactants": {"enthalpy_at_298_K_kJ_per_mol": {"ωB97M-V": 242.8, "PBE0-D3(BJ)": 241.1, "r²SCAN-D4": 228.3, "ωB97M(2)": 246.7, "CCSD(T)": 240.7}, "agreement": "The 5 values agree on its sign. They span 18 kJ/mol, or 8% of ωB97M-V's.", "its_parts_kJ_per_mol": {"ωB97M-V electronic energy": 254.3, "spin–orbit shift": -0.7, "PBE0-D3(BJ) zero-point energy": -15.4, "heating to 298 K": 4.7}, "PBE0-D3(BJ)_entropy_at_298_K_J_per_mol_K": 146, "ωB97M-V_Gibbs_energy_at_1_bar_kJ_per_mol": {"298 K": 199, "500 K": 170, "700 K": 141}, "D3(BJ)_dispersion's_part_of_PBE0's_value_kJ_per_mol": 6.9}, "the_broken_bond_in_PBE0-D3(BJ)": {"ligand": "SiH3", "distances_Å": {"Sb–Si": 2.574}, "bond_order": 1.02, "relaxed_force_constant_N_per_m": 138, "ligand's_intrinsic_charge_e": 0.01, "ligand's_Bader_charge_e": 0.05, "electronic_energy_to_part_the_unrelaxed_fragments_kJ_per_mol": 253, "their_relaxation_afterwards_kJ_per_mol": {"the rest": 0, "the ligand": -1}}, "ceilings_on_the_rate": {"method": "A rough ceiling, as no path was searched: the equilibrium constant, times the rate at which the two products would rejoin if every collision of hard spheres 5 Å across did so, and at most kT/h. A barrier to rejoining, a change of spin or the need to line up makes the real rate lower, perhaps by powers of ten. It's the forward rate alone, in the high-pressure limit, so a small molecule at a reactor's pressure can be far slower, and a surface far faster. The rates aren't checked against measurements, and an error of 10 kJ/mol changes one 8-fold at 300 °C. The methods share their entropies, whose error can be tenfold too, and isn't in the spread.", "200 °C": {"log10_of_the_rate_per_s": {"ωB97M-V": -9.3, "PBE0-D3(BJ)": -9.1, "r²SCAN-D4": -7.7, "ωB97M(2)": -9.7, "CCSD(T)": -9.1}, "spread_across_methods_in_powers_of_ten": 2.0, "in_ωB97M-V": {"set_by": "the products' parting", "ΔH_kJ_per_mol": 242, "log10_of_the_prefactor_of_exp(−ΔH/RT)_per_s": 17.4}}, "300 °C": {"log10_of_the_rate_per_s": {"ωB97M-V": -4.7, "PBE0-D3(BJ)": -4.5, "r²SCAN-D4": -3.4, "ωB97M(2)": -5.0, "CCSD(T)": -4.5}, "spread_across_methods_in_powers_of_ten": 1.7, "in_ωB97M-V": {"set_by": "the products' parting", "ΔH_kJ_per_mol": 241, "log10_of_the_prefactor_of_exp(−ΔH/RT)_per_s": 17.3}}, "400 °C": {"log10_of_the_rate_per_s": {"ωB97M-V": -1.4, "PBE0-D3(BJ)": -1.3, "r²SCAN-D4": -0.3, "ωB97M(2)": -1.8, "CCSD(T)": -1.3}, "spread_across_methods_in_powers_of_ten": 1.4, "in_ωB97M-V": {"set_by": "the products' parting", "ΔH_kJ_per_mol": 239, "log10_of_the_prefactor_of_exp(−ΔH/RT)_per_s": 17.1}}}, "species": [{"species": "SbH2(SiH3)", "name": "dihydrido(silyl)antimony", "formula": "H5SbSi", "spin": "singlet", "starts_relaxed": {"by the learned potential": 24, "by DFT, until clearly higher": 4}, "in_PBE0-D3(BJ)": {"bonds_to_the_centre": [{"ligand": "H", "count": 2, "distances_Å": {"Sb–H": 1.709}, "bond_order": 0.98, "relaxed_force_constant_N_per_m": 225, "ligand's_intrinsic_charge_e": -0.08}, {"ligand": "SiH3", "count": 1, "distances_Å": {"Sb–Si": 2.574}, "bond_order": 1.02, "relaxed_force_constant_N_per_m": 138, "ligand's_intrinsic_charge_e": 0.01}], "angles_degrees": {"H–Sb–H": [92], "H–Sb–Si": [91]}, "centre's_charge_e": {"intrinsic": 0.16, "Bader": 0.58}, "dipole_moment_D": 0.12, "highest_filled_level_eV": -7.24, "orbital_gap_eV": 6.58, "zero_point_energy_kJ_per_mol": 99.2, "entropy_at_298_K_J_per_mol_K": 306, "strongest_harmonic_infrared_bands_[cm⁻¹,km/mol]": [[863, 324], [940, 76], [1960, 248], [2208, 79], [2225, 170]], "atoms_Å": "Sb 0.000 0.000 0.000; H -0.257 -1.655 0.339; H -1.610 0.188 -0.541; Si -0.673 0.650 2.398; H -0.887 2.120 2.449; H 0.444 0.303 3.315; H -1.907 -0.036 2.856"}}, {"species": "SbH2", "name": "antimony dihydride", "formula": "H2Sb", "spin": "doublet", "⟨S²⟩_in_ωB97M-V": 0.754, "starts_relaxed": {"by the learned potential": 8, "by DFT, until clearly higher": 3}, "in_PBE0-D3(BJ)": {"bonds_to_the_centre": [{"ligand": "H", "count": 2, "distances_Å": {"Sb–H": 1.712}, "bond_order": 0.99, "relaxed_force_constant_N_per_m": 225, "ligand's_intrinsic_charge_e": -0.09}], "angles_degrees": {"H–Sb–H": [90]}, "centre's_charge_e": {"intrinsic": 0.17, "Bader": 0.66}, "centre's_intrinsic_spin_population": 1.05, "dipole_moment_D": 0.24, "highest_filled_level_eV": -6.38, "orbital_gap_eV": 3.27, "zero_point_energy_kJ_per_mol": 28.4, "entropy_at_298_K_J_per_mol_K": 235, "strongest_harmonic_infrared_bands_[cm⁻¹,km/mol]": [[839, 34], [1955, 329]], "atoms_Å": "Sb 0.000 0.000 0.000; H -0.379 -0.362 1.630; H 1.387 -0.999 0.090"}}, {"species": "SiH3", "name": "silyl radical", "formula": "H3Si", "smiles": "[SiH3]", "spin": "doublet", "⟨S²⟩_in_ωB97M-V": 0.751}], "run_times": ["search over shapes, conformers and spins, with the learned potential OrbMol-v2, 3 runs (3 to 7 atoms): 11 to 30 s each on 4 vCPUs (AMD EPYC).", "PBE0-D3(BJ) relaxations and vibrations, in the DFT code, 3 runs (3 to 7 atoms): 9 to 151 s each on 4 vCPUs (AMD EPYC).", "single points in four functionals, with PBE0's charges and bond orders, in the DFT code, 3 runs (3 to 7 atoms): 11 to 44 s each on 4 vCPUs (AMD EPYC).", "PBE0 single points without and with spin–orbit coupling, in the DFT code, 3 runs (3 to 7 atoms): 4 to 6 s each on 4 vCPUs (AMD EPYC).", "CCSD(T) in a triple-zeta basis, and MP2 in a quadruple-zeta one, in the DFT code (7 atoms): 13 s on 8 vCPUs (AMD EPYC).", "CCSD(T) in a triple-zeta basis, and MP2 in a quadruple-zeta one, in the DFT code, 2 runs (3 to 4 atoms): 4 to 6 s each on 4 vCPUs (AMD EPYC).", "PBE0-D3(BJ) single points of the two unrelaxed fragments, in the DFT code (3 atoms): 8 s on 4 vCPUs (AMD EPYC)."]}